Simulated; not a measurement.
{"formula": "VFe3Co2", "space_group": "C2/m", "property": "relaxed structure and formation energy", "method": {"name": "r²SCAN", "program": "dft", "known_error": "On magnetic metals in our tests, it missed measured formation enthalpies by 0.08 eV per atom and volumes by 2% on average. Its competing phases and elements may have used any of our builds. Put on one zero, their energies agreed within 0.13 meV per atom in nine of ten, but about one magnetic run in fifty ended in another state."}, "notes": ["A learned potential took the relaxation's first steps, and DFT finished it. No distortion of lower symmetry was looked for, except any that an order of spins or orbitals brings, so the crystal may be unstable against one.", "The hull is built from a list of measured and predicted phases of these elements, in the same method. Most of those were relaxed by a learned potential and then loosely by DFT, which in a few left the potential's cell as it was.", "In our tests the cohesive energies of 22 transition metals missed by 0.4 eV per atom on average, and a compound carries its elements' errors in proportion.", "The states at the Fermi level are averaged over about 0.1 eV.", "A label such as Fe1 counts that element's sites, in the structure's order.", "The formation energy is relative to bcc V, ferromagnetic bcc Fe and ferromagnetic fcc Co (lower in r²SCAN than its usual form).", "Our list of phases has no other structure of this formula, so none was compared.", "r²SCAN puts the magnetic metals Cr, Fe and Co too low in energy beside many of their compounds, so one that has been made can seem unstable, most of all where that element is among its competing phases. In our tests, the formation energies of CoSb, Co₂P, Zr₂Co, HfCo₂, FeGe, FeSi and Cr₃Si lay about 0.1 to 0.2 eV per atom above measured ones, but those of Pt's alloys with Cr or Fe (CrPt₃, FePt, FePt₃ and Fe₃Pt) lay about as far below.", "r²SCAN can give a metal moments that are too large, or that the real one lacks, and can choose the wrong order."], "values": {"formation_energy_eV_per_atom": -0.102, "energy_above_hull_meV_per_atom": 85, "cohesive_energy_eV_per_atom": 4.79, "band_gap_eV": 0.0, "states_at_fermi_level_per_eV_per_atom": 0.57, "unenhanced_sommerfeld_coefficient_mJ_per_K2_per_mol_of_atoms": 1.34, "density_g_per_cm3": 7.97, "volume_Å3_per_atom": 11.68, "magnetic_order": "ferrimagnetic", "kind_of_order_is_decided_in_this_method": true, "net_moment_μB_per_formula_unit": 10.48, "dimensions_of_bonding": 3, "is_polar": false, "nearest_neighbours_Å": {"Fe–Co": 2.45, "V–Fe": 2.46}, "neighbours": {"V": "4 Fe (2 at 2.46, 1 at 2.82 and 1 at 2.84 Å), 7 Co (2 at 2.47, 4 at 2.50 and 1 at 2.81 Å) and 3 V (2 at 2.88 and 1 at 2.94 Å)", "Fe1": "3 Co (2 at 2.46 and 1 at 2.85 Å), 10 Fe (6 at 2.48 and 4 at 2.85 to 2.89 Å) and 1 V at 2.82 Å", "Fe2": "5 Co (2 at 2.45, 2 at 2.47 and 1 at 2.87 Å), 8 Fe (4 at 2.48 to 2.51 and 4 at 2.83 to 2.88 Å) and 1 V at 2.84 Å", "Fe3": "2 V at 2.46 Å, 4 Co (2 at 2.47, 1 at 2.87 and 1 at 2.88 Å) and 8 Fe (4 at 2.48, 2 at 2.83 and 2 at 2.88 Å)", "Co1": "6 Fe (4 at 2.45 to 2.47 and 2 at 2.85 to 2.87 Å), 3 V (2 at 2.47 and 1 at 2.81 Å) and 5 Co (2 at 2.48, 1 at 2.84 and 2 at 2.88 Å)", "Co2": "6 Fe (4 at 2.46 to 2.47 and 2 at 2.87 to 2.88 Å), 4 V at 2.50 Å and 4 Co (2 at 2.84 and 2 at 2.88 Å)"}, "lowest_mixture_of_other_formulas": [{"formula": "FeCo", "space_group": "Pm-3m", "share_of_atoms": 0.619, "formation_energy_eV_per_atom": -0.219, "structure_is_from": "the Materials Project"}, {"formula": "VFe2", "space_group": "I4/mmm", "share_of_atoms": 0.286, "formation_energy_eV_per_atom": -0.127, "structure_is_by_analogy": true}, {"formula": "V3Co", "space_group": "Pm-3n", "share_of_atoms": 0.095, "formation_energy_eV_per_atom": -0.16, "structure_is_from": "the Materials Project"}], "energy_above_that_mixture_meV_per_atom": 85}, "structure": {"cell": {"a": 14.559, "b": 2.876, "c": 8.048, "beta": 123.73}, "sites": [["V", "4i", 0.0849, 0, 0.4551], ["Fe", "4i", 0.0836, 0, 0.9555], ["Fe", "4i", 0.2494, 0, 0.8714], ["Fe", "4i", 0.4164, 0, 0.7935], ["Co", "4i", 0.2491, 0, 0.3732], ["Co", "4i", 0.4161, 0, 0.2923]], "relaxed_in": "r²SCAN", "before_relaxation": {"source": "a calculated one from the Alexandria database", "space_group": "C2/m", "cell": {"a": 14.443, "b": 2.882, "c": 8.014, "beta": 123.41}, "sites": [["V", "4i", 0.0868, 0, 0.4505], ["Fe", "4i", 0.0843, 0, 0.9577], ["Fe", "4i", 0.2502, 0, 0.8753], ["Fe", "4i", 0.4183, 0, 0.7945], ["Co", "4i", 0.2498, 0, 0.3692], ["Co", "4i", 0.4179, 0, 0.299]]}}, "run_times": {"relaxation_and_ground_state": ["The learned potential PET-OMat, first guess at the structure, which DFT may not use (12 atoms): 12 s on 4 vCPUs (Intel Xeon).", "r²SCAN single point (12 atoms, 81 k-points, spin-polarised): 72 s on 4 vCPUs (Intel Xeon).", "r²SCAN single point (12 atoms, 216 k-points, spin-polarised, light settings): 48 s on 16 vCPUs (Intel Xeon).", "r²SCAN relaxation, 3 runs (spin-polarised): from 40 s to 65 s (both of those: 12 atoms, 320 k-points, 8 steps) on 16 vCPUs (Intel Xeon), summing to 2.7 min.", "r²SCAN single point (12 atoms, 216 k-points, light settings): 25 s on 4 vCPUs (Intel Xeon).", "r²SCAN single point, 49 runs (spin-polarised): from 6 s (12 atoms, 216 k-points, light settings) to 63 s (24 atoms, 324 k-points) on 16 vCPUs, summing to 18 min.", "r²SCAN single point with band energies, 2 runs (12 atoms, 648 k-points, bands at 207 k-points, spin-polarised): 54 to 75 s each on 16 vCPUs (Intel Xeon).", "Together these used 6.5 vCPU-hours."]}}